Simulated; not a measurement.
{"title": "A matched pair for the selective deposition of Ru: RuO₄, with triazole as the inhibitor, on Ru(0001) and on SiO₂", "precursor": "RuO₄ [ruthenium tetroxide]", "inhibitor": "triazole [1,2,4-triazole]", "co-reactant": "H₂ [hydrogen]", "series": ["Selective deposition: RuO₄ [ruthenium tetroxide], after each inhibitor, on two surfaces. The first is bare Ru(0001), and the second is amorphous SiO₂ with 4.1 OH per nm²"], "method": "Plane-wave PAW DFT, on periodic slabs. Learned potentials quenched any glass and proposed the poses and paths, and r²SCAN+rVV10 refined the lowest, so it gives the structures, bond lengths and charges. The other functionals' energies are single points on those structures, with hybrids only where the slab has a gap. A lower pose or path may exist, and only a few sorts of first reaction were searched. On a layer those were up to three sorts at what is left of the surface, and one attack on the inhibitor.", "known_errors": "Such calculations failed our test of whether they predict a measured selectivity. A kinetic rule, which we fixed beforehand, turned their energies into a call of growth on one surface, on the other, or with no selectivity. It was right for 22 of 50 published cases (44%), where always saying “no selectivity” is right for 25. Of the 25 selective cases it got 6 and had 3 backwards, and it called 9 of the other 25 selective. Where all the functionals agreed it was right for 19 of 38. On 24 further cases it got 11, as does that same guess. This tests the slabs, the energies and that rule together, and says nothing of any one energy's accuracy. The simpler comparisons of rates that are given here weren't tested themselves, and neither they nor the methods' agreement should be read as a forecast of whether or where a film grows. Each surface is one small, ideal patch, which is taken to stay as it is. A rate is that of the most reactive site that was found, however scarce, so a face with few such sites can seem as reactive as one with many. Steps, grain boundaries, dirt, later reactions, the precursor's decomposition in the gas and the growth of nuclei are left out, so a ratio of first steps' rates isn't a film's selectivity. This method's transition states missed our check against measurements: r²SCAN+rVV10 put 18 of 19, mostly of small molecules on silicon and metals, lower against the gas than experiments do, and was off by 0.38 eV on average (76% of their mean size, or 3.7 decades in a rate at 250 °C), and rev-vdW-DF2 by 0.30 eV (59%). A second check judged r²SCAN+rVV10's mean errors by pass marks that we fixed beforehand. Its measurements are mostly of small molecules, and its desorptions mostly of weakly bound ones, near 200 K. The 55 free-energy barriers to desorption from metals were 22% off, mostly too high, which passes, but is no better than guessing one value for all (rev-vdW-DF2 was 30% off, mostly too low, and misses). Without Au and Ag r²SCAN+rVV10's error is 32%, which would miss. The 31 on bare oxides and graphite were 18% off, which passes (rev-vdW-DF2 was 29% off, and misses). The 20 prefactors of desorption were 1.5 decades off, mostly too high, which only just passes, but is no better than guessing one value for all. The 16 free-energy barriers to a first reaction on metals were 26% off, mostly too low, which misses (rev-vdW-DF2 was 26% off, mostly too low, and misses). The 14 free-energy barriers to a layer's decomposition on metals were 51% off, mostly too high, which misses, and is no better than guessing one value for all (rev-vdW-DF2 was 50% off, and misses). The worst was four times too high, in a perfect layer that left its fragments no free site, and 3 more layers gave no value. The 10 chances that a precursor reacts at a collision were 4.2 decades off, too high in 8, which misses, and is no better than guessing one value for all (rev-vdW-DF2 was 4.0 decades off, too high in 8, and misses). About half of those references are our estimates from the dose that saturates a face, whereas the calculation is for its best site. The 12 chances that H₂ or CH₄ reacts at a collision with a metal were 1.6 decades off, too high in 12, which passes (rev-vdW-DF2 was 1.0 decades off, too high in 10, and passes). The 43 full layers' densities were 27% off, which misses. On metals the outcome was right for 42 of 43 molecules that react on heating, and 18 of 27 that leave whole, which misses. Another 5 of its slowest cases hadn't ended. No rate was checked for a precursor of Mo, Ru or Hf, on a native oxide, or for any precursor on a layer. The SiO₂ slab isn't in its lowest form. The values here count from the slab as it was prepared, unless they say otherwise.", "definitions": "Energies are electronic ones, in eV, with no zero-point term. A binding energy, a top and a reaction energy count from the surface and the molecule apart, and are negative where they lie lower. A reaction's top is its highest saddle, or what stands in for one, and its products may lie higher still. Its barrier is that top above the whole molecule's bound state, as it's given. No barrier was searched between that state and the gas or a path's start, so the desorption barrier is taken as the binding's size. A reaction's values are those of the site where its path was followed, and its product may lie lower at another. A table of the fastest reaction's rates takes each method's own fastest at each temperature. But on a layer each reaction's way in from the gas was followed too, and gives the top where it's the harder step. A layer's loss counts from the intact layer, with any co-reactant apart. It's that of one of the better-held molecules, so a weaker one may go sooner, and the last ones later. A method that has no value for it is given r²SCAN+rVV10's in the fates. Those and the uptakes are a freshly dosed layer's, before any co-reactant. A star marks what is bound to the surface, and ·H a molecule or ligand that has taken up a hydrogen.", "rates": {"about": "Rates are by transition-state theory, from each named method's energies on r²SCAN+rVV10's structures, with a value for each temperature. The spread is the range of the methods' logarithms. rev-vdW-DF2 and optB88-vdW are close kin, so their agreement shows little. Gases are ideal, with their translation, rigid rotation, symmetry number and spin. Calculated vibrations are r²SCAN+rVV10's harmonic ones, of the whole molecule and of the surface's light atoms that it engages. A small imaginary one counts as real, and any under 50 cm⁻¹ is raised to that. Vibrations from the clean face are r²SCAN+rVV10's harmonic ones for the same sort of state without the inhibitor, so they leave out any entropy that crowding takes. Estimated vibrations come from a rule of ours, which turns a gas's rigid motions into soft vibrations and is fitted to calculated ones, so their prefactors are only typical ones. On 919 calculated states, most of them outside that fit, it misses the free energy's thermal part by 12% on average (about 13-fold in a rate at 280 °C), and by far more with bulky ligands, so it's shifted to match a like calculated state where there is one. Every site is taken to cover 0.2 nm², to match the calculated one, to ignore its neighbours and to trap each molecule that strikes it while it's empty. Desorption follows from that by detailed balance. “At once” marks a constant over kT/h, about 10¹³ s⁻¹, where this theory fails and no spread is given. A reaction's rate is how fast an unreacted site is converted for good, if that were its only reaction. A product can fall back until its by-product leaves, or until a further step uses it up, which is assumed to take a second. Only the time that a site spends unreacted is counted, so a rate can exceed that step's. A reaction with no barrier, whose product lies below the bound molecule, is taken straight from the gas, with no wait as that molecule, so its rate is an upper limit. A layer's group that leaves as a molecule counts as lost only once it's in the gas. An H atom that splits off an arriving molecule on a metal is assumed not to return. The rate includes the wait for a molecule, so it can't exceed the collisions, and methods that all reach that limit may still differ on the barrier. Tunnelling, other conformers and a weakly bound molecule's free gliding are left out, so the spread isn't the whole error. These are single steps on an ideal face, and not rates of growth.", "celsius": [150, 250, 350], "pressures_Pa": {"precursor": 10, "inhibitor": 100, "co-reactant": 100}}, "surfaces": {"Ru(0001)": {"is": "bare Ru(0001)", "work_function_eV": {"r²SCAN+rVV10": 5.15}}, "SiO₂": {"is": "amorphous SiO₂ with 4.1 OH per nm²", "note": "This is one patch of 1.5 nm² of one glass, whose sites differ from each other and from other patches'. It has strained small rings, and hollows about 5 Å deep.", "slab's_band_edges_from_the_vacuum_eV": {"r²SCAN+rVV10": {"highest_filled": -8.15, "lowest_empty": -1.93}, "HSE06-D3(BJ)": {"highest_filled": -9.09, "lowest_empty": -1.75}}}}, "precursor_on_the_clean_surfaces": {"Ru(0001)": {"cell": "1.01 nm², 64 atoms before the gas, 3×3 k-points and 540 eV", "doubts": ["Some of these results are doubtful; see the notes after them."], "whole_molecule": {"held_by": "9 bonds between its O and the face's Ru and 1 bond between its Ru and the face's Ru", "shortest_distances_Å": {"its O to the face's Ru": 2.13, "its Ru to the face's Ru": 2.78}, "its_most_stretched_bond": "Ru–O, by 17%", "bader_charge_of_the_bound_molecule_e": -1.9, "binding_energy_eV": {"r²SCAN+rVV10": -4.76, "rev-vdW-DF2": -4.09, "optB88-vdW": -4.15, "spread": "0.67 eV (14%)"}, "vibrations": "calculated", "desorption": {"log10_prefactor_per_second_at_250_C": 16.8, "log10_rate_constant_per_second": {"r²SCAN+rVV10": [-39.2, -28.5, -21.2], "rev-vdW-DF2": [-31.1, -21.9, -15.7], "optB88-vdW": [-31.9, -22.5, -16.2], "spread": [8.1, 6.6, 5.5]}}}, "fastest_reaction_by_r²SCAN+rVV10_at_250_C": {"equation": "RuO₄ → RuO₃* + O*", "doubts": ["Some of these results are doubtful; see the notes after them."], "sort": "scission of its Ru–O bond", "lengths_at_its_top_Å": {"Ru–O, parting": 2.31}, "bader_charge_of_the_gas's_atoms_at_its_end_e": -2.4, "reaction_energy_eV": {"r²SCAN+rVV10": -5.64, "rev-vdW-DF2": -4.83, "optB88-vdW": -4.86, "spread": "0.81 eV (14%)"}, "vibrations": "calculated", "notes_on_the_results": {"doubts": ["One of its bonds parts where no saddle was located, so its saddle is that of another stage.", "Its reaction energy is that of a lower form of the product, to which no way was calculated."]}}, "notes_on_the_results": {"doubts": ["The search for poses also met a reacted state (RuO₄ → RuO₂* + O* + O*) at about -6.7 eV in r²SCAN+rVV10, below the bound molecule and every product on the surface that is given. No path to it is given, so the molecule may be held more firmly than these values and rates suggest.", "One of its paths starts from a minimum at about -5.3 eV in r²SCAN+rVV10, which lies below the bound molecule but wasn't counted as whole. A molecule that settles there is held more firmly, and may face higher barriers, than is given."]}}, "SiO₂": {"cell": "1.45 nm², 101 atoms before the gas, 1×1 k-points and 540 eV", "whole_molecule": {"held_by": "no bond or hydrogen bond, going by distances", "shortest_distances_Å": {"its Ru to the face's O": 3.24}, "bader_charge_of_the_bound_molecule_e": -0.02, "binding_energy_eV": {"r²SCAN+rVV10": -0.64, "rev-vdW-DF2": -0.49, "optB88-vdW": -0.7, "HSE06-D3(BJ)": -0.7, "ωB97M-V": -0.62, "spread": "0.21 eV (33%)"}, "vibrations": "calculated", "desorption": {"log10_prefactor_per_second_at_250_C": 15.2, "log10_rate_constant_per_second": {"r²SCAN+rVV10": [8.9, 10.1, 10.9], "rev-vdW-DF2": [10.6, 11.5, 12.1], "optB88-vdW": [8.2, 9.5, 10.4], "HSE06-D3(BJ)": [8.2, 9.6, 10.5], "ωB97M-V": [9.1, 10.3, 11.1], "spread": [2.4, 2.0, 1.7]}}}, "fastest_reaction_by_r²SCAN+rVV10_at_250_C": {"equation": "O–H* + RuO₄ → O–RuO₃(OH)*", "doubts": ["Some of these results are doubtful; see the notes after them."], "sort": "addition of the face's O–H to its oxo ligand", "lengths_at_its_top_Å": {"O–H, parting": 1.39, "H–O, forming": 1.07, "Ru–O, forming": 2.22}, "bader_charge_of_the_gas's_atoms_at_its_end_e": -0.1, "reaction_energy_eV": {"r²SCAN+rVV10": 0.51, "rev-vdW-DF2": 0.62, "optB88-vdW": 0.41, "HSE06-D3(BJ)": 0.64, "ωB97M-V": 0.67, "spread": "0.26 eV (51%)"}, "vibrations": "calculated", "log10_prefactor_per_second_at_250_C": 11.0, "notes_on_the_results": {"doubts": ["By r²SCAN+rVV10 at 250 °C its product mostly falls back, so its rate rests on the assumed further step, and would be higher if that is quicker."]}}}}, "inhibitor_on_the_clean_surfaces": {"Ru(0001)": {"cell": "1.01 nm², 64 atoms before the gas, 3×3 k-points and 510 eV", "whole_molecule": {"held_by": "3 bonds between its N and the face's Ru and 2 bonds between its C and the face's Ru", "shortest_distances_Å": {"its N to the face's Ru": 2.12, "its C to the face's Ru": 2.28}, "its_most_stretched_bond": "N–N, by 8%", "bader_charge_of_the_bound_molecule_e": -0.53, "binding_energy_eV": {"r²SCAN+rVV10": -1.63, "rev-vdW-DF2": -1.29, "optB88-vdW": -1.17, "spread": "0.46 eV (28%)"}, "vibrations": "calculated", "desorption": {"log10_prefactor_per_second_at_250_C": 18.2, "log10_rate_constant_per_second": {"r²SCAN+rVV10": [-0.9, 2.8, 5.2], "rev-vdW-DF2": [3.0, 6.0, 7.9], "optB88-vdW": [4.6, 7.2, 8.9], "spread": [5.5, 4.4, 3.7]}}}, "fastest_reaction_by_r²SCAN+rVV10_at_250_C": {"equation": "triazole → C₂H₂N₃* + H*, by C–H scission", "doubts": ["Some of these results are doubtful; see the notes after them."], "sort": "scission of one of its C–H bonds", "lengths_at_its_top_Å": {"C–H, parting": 1.13}, "bader_charge_of_the_gas's_atoms_at_its_end_e": -0.71, "reaction_energy_eV": {"r²SCAN+rVV10": -2.35, "rev-vdW-DF2": -2.05, "optB88-vdW": -1.95, "spread": "0.40 eV (17%)"}, "vibrations": "calculated", "log10_prefactor_per_second_at_250_C": 13.7, "notes_on_the_results": {"doubts": ["Its reaction energy is that of a lower form of the product, to which no way was calculated."]}}, "other_reactions": [{"equation": "triazole → C₂H₃N₃*, with its ring open", "doubts": ["Some of these results are doubtful; see the notes after them."], "r²SCAN+rVV10": {"reaction_energy_eV": -3.34}, "notes_on_the_results": {"doubts": ["Its reaction energy is that of a lower form of the product, to which no way was calculated."]}}, {"equation": "triazole → C₂H₂N₃* + H*, by N–H scission", "r²SCAN+rVV10": {"reaction_energy_eV": -2.45}}]}, "SiO₂": {"cell": "1.45 nm², 101 atoms before the gas, 1×1 k-points and 540 eV", "whole_molecule": {"held_by": "2 hydrogen bonds between its N and the face's H and 1 hydrogen bond between its H and the face's O", "shortest_distances_Å": {"its N to the face's H": 1.81, "its H to the face's O": 1.92}, "bader_charge_of_the_bound_molecule_e": 0.07, "binding_energy_eV": {"r²SCAN+rVV10": -1.26, "rev-vdW-DF2": -1.18, "optB88-vdW": -1.33, "HSE06-D3(BJ)": -1.24, "ωB97M-V": -1.26, "spread": "0.15 eV (12%)"}, "vibrations": "calculated", "desorption": {"log10_prefactor_per_second_at_250_C": 17.3, "log10_rate_constant_per_second": {"r²SCAN+rVV10": [3.5, 6.2, 7.9], "rev-vdW-DF2": [4.5, 6.9, 8.6], "optB88-vdW": [2.6, 5.4, 7.3], "HSE06-D3(BJ)": [3.8, 6.4, 8.1], "ωB97M-V": [3.5, 6.2, 8.0], "spread": [1.9, 1.5, 1.3]}}}, "fastest_reaction_by_r²SCAN+rVV10_at_250_C": {"equation": "OH* + triazole → C₂H₂N₃* + H₂O", "sort": "condensation of its N–H with the face's O–H group", "lengths_at_its_top_Å": {"N–H, parting": 1.01, "Si–O, parting": 1.68, "H–O, forming": 2.32, "Si–N, forming": 2.07}, "reaction_energy_with_the_by_product_in_the_gas_eV": {"r²SCAN+rVV10": 0.5, "rev-vdW-DF2": 0.46, "optB88-vdW": 0.4, "HSE06-D3(BJ)": 0.43, "ωB97M-V": 0.46, "spread": "0.10 eV (20%)"}, "desorption_barrier_of_the_by_product_eV": {"r²SCAN+rVV10": 0.73, "rev-vdW-DF2": 0.71, "optB88-vdW": 0.74, "HSE06-D3(BJ)": 0.73, "ωB97M-V": 0.67, "spread": "0.07 eV (10%)"}, "vibrations": "calculated", "log10_prefactor_per_second_at_250_C": 11.4}, "other_reactions": [{"equation": "triazole → C₂H₂N₃* + H*, by N–H scission, opening one of the face's Si–O bonds", "r²SCAN+rVV10": {"reaction_energy_eV": -0.12}, "notes_on_the_results": {"doubts": ["At 250 °C its product mostly falls back."]}}]}}, "inhibitor_layers": {"Ru(0001)": {"form": "a layer of C₂H₃N₃ from triazole, held by N–Ru and C–Ru bonds (triazole → C₂H₃N₃*)", "molecules_in_the_cell": 6, "molecules_per_nm2": 3.8, "height_Å": 3.8, "bonds_to_the_face": {"N–Ru": {"for_each_molecule": 3.7, "mean_Å": 2.1}, "C–Ru": {"for_each_molecule": 0.2, "mean_Å": 2.34}}, "share_of_the_face_hidden_from_above": 0.89, "widest_opening_from_above_Å": 1.8, "widest_opening_with_one_missing_Å": 3.7, "energy_of_adding_the_first_eV": {"r²SCAN+rVV10": -3.58, "rev-vdW-DF2": -3.25, "optB88-vdW": -3.21, "spread": "0.37 eV (10%)"}}, "SiO₂": {"form": "a layer of C₂H₂N₃ from triazole, held by N–Si bonds, in place of some of the face's OH (triazole + OH* → C₂H₂N₃* + H₂O)", "molecules_in_the_cell": 5, "molecules_per_nm2": 3.4, "height_Å": 2.0, "bonds_to_the_face": {"N–Si": {"for_each_molecule": 1.0, "mean_Å": 1.75}}, "hydrogen_bonds": {"the face's O–H to its N": {"for_each_molecule": 0.2, "mean_Å": 1.77}}, "share_of_the_face_hidden_from_above": 0.66, "widest_opening_from_above_Å": 3.5, "widest_opening_with_one_missing_Å": 3.4, "face's_protons_left_in_the_cell": {"O–H": 1}, "energy_of_adding_the_first_eV": {"r²SCAN+rVV10": 0.08, "rev-vdW-DF2": 0.05, "optB88-vdW": -0.01, "HSE06-D3(BJ)": 0.02, "ωB97M-V": 0.09, "spread": "0.10 eV"}, "loss_by_heat": {"equation": "C₂H₂N₃* + H* → triazole", "doubts": ["Some of these results are doubtful; see the notes after them."], "reaction_energy_with_the_by_product_in_the_gas_eV": {"r²SCAN+rVV10": 2.02, "rev-vdW-DF2": 1.86, "optB88-vdW": 2.08, "HSE06-D3(BJ)": 1.97, "ωB97M-V": 2.05, "spread": "0.22 eV (11%)"}, "vibrations": "calculated", "log10_rate_per_molecule_per_second": {"r²SCAN+rVV10": [-5.5, -1.1, 1.9], "rev-vdW-DF2": [-3.6, 0.4, 3.2], "optB88-vdW": [-6.2, -1.7, 1.4], "HSE06-D3(BJ)": [-4.9, -0.6, 2.3], "ωB97M-V": [-5.9, -1.4, 1.6], "spread": [2.6, 2.1, 1.8]}, "notes_on_the_results": {"doubts": ["Another proposed path, which might be lower, came to nothing in DFT.", "The step C₂H₂N₃* + H* → triazole uses up a cell's 1 remaining acidic H, so by itself it can take at most 1 of its 5 molecules, and only thins the layer.", "The layer is crowded, in that its weakest molecule gains 0.6 eV less than a lone one in r²SCAN+rVV10. Any one molecule's loss can relieve that, so a fast loss may only thin the layer."]}}, "loss_by_H₂": {"equation": "C₂H₂N₃* + H₂ → triazole + H*", "doubts": ["Some of these results are doubtful; see the notes after them."], "reaction_energy_with_the_by_product_in_the_gas_eV": {"r²SCAN+rVV10": 0.73, "rev-vdW-DF2": 0.61, "optB88-vdW": 0.79, "HSE06-D3(BJ)": 0.6, "ωB97M-V": 0.78, "spread": "0.19 eV (26%)"}, "vibrations": "calculated", "log10_rate_per_molecule_per_second": {"r²SCAN+rVV10": [-12.2, -9.3, -7.2], "rev-vdW-DF2": [-11.7, -8.8, -6.9], "optB88-vdW": [-12.9, -9.8, -7.7], "HSE06-D3(BJ)": [-12.0, -9.1, -7.1], "ωB97M-V": [-14.9, -11.4, -9.0], "spread": [3.2, 2.6, 2.1]}, "notes_on_the_results": {"doubts": ["The layer is crowded, in that its weakest molecule gains 0.6 eV less than a lone one in r²SCAN+rVV10. Any one molecule's loss can relieve that, so a fast loss may only thin the layer."]}}, "notes_on_the_results": {"doubts": ["By r²SCAN+rVV10 this form wouldn't be taken up in 100 s at 100 Pa and then stay for a second, between 100 and 300 °C, so the layer may not form.", "At 200 °C, with the inhibitor at 100 Pa and what it gives off at 0.1 Pa, this layer's free energy is about 1.7 eV a cell above that of a layer of 1 molecule, by r²SCAN+rVV10 and a lone molecule's thermal terms. So it would fill only with more of the inhibitor, or less of that gas."]}}}, "precursor_on_a_full_layer": {"Ru(0001)": {"cell": "1.57 nm², with 148 atoms in the slab and its layer, 2×2 k-points and a cutoff of 540 eV", "not_searched": ["No further reaction was searched, since in the learned potential the precursor reacts freely with the face itself."], "whole_molecule": {"held_by": "bonding of its O to the face's Ru and hydrogen bonding of its O to an inhibitor's H", "shortest_distances_Å": {"its O to the face's Ru": 2.14}, "height_of_its_Ru_above_the_undisturbed_layer's_highest_heavy_atom_Å": 0.8, "bader_charge_of_the_bound_molecule_e": -1.37, "binding_energy_eV": {"r²SCAN+rVV10": -2.91, "rev-vdW-DF2": -2.24, "optB88-vdW": -2.46, "spread": "0.67 eV (23%)"}, "vibrations": "estimated", "desorption": {"log10_prefactor_per_second_at_250_C": 17.2, "log10_rate_constant_per_second": {"r²SCAN+rVV10": [-16.9, -10.3, -5.9], "rev-vdW-DF2": [-8.9, -3.9, -0.5], "optB88-vdW": [-11.6, -6.0, -2.3], "spread": [8.0, 6.4, 5.4]}}}, "fastest_reaction_by_r²SCAN+rVV10_at_250_C": {"equation": "RuO₄ → its products* (Ru–O parted)", "doubts": ["Some of these results are doubtful; see the notes after them."], "sort": "the reaction of a pose as DFT relaxed it", "reaction_energy_eV": {"r²SCAN+rVV10": -3.24, "rev-vdW-DF2": -2.5, "optB88-vdW": -2.72, "spread": "0.74 eV (23%)"}, "vibrations": "estimated", "notes_on_the_results": {"doubts": ["No barrier was found on the path to its product, so its rate is an upper limit.", "That nothing hinders its way from the gas is the learned potential's finding alone."]}}, "other_reactions": [{"equation": "RuO₄ → RuO₃* + O*", "doubts": ["Some of these results are doubtful; see the notes after them."], "r²SCAN+rVV10": {"reaction_energy_eV": -2.61}, "notes_on_the_results": {"doubts": ["It rises to its products, with no saddle.", "At 250 °C its product mostly falls back.", "Other bonds changed too, or an inhibitor was pushed up, and the energies include that."]}}]}, "SiO₂": {"note": "These take the layer as given, though r²SCAN+rVV10 doesn't show it to stay at 150 or 250 or 350 °C.", "cell": "1.45 nm², with 126 atoms in the slab and its layer, 1×1 k-points and a cutoff of 540 eV", "whole_molecule": {"held_by": "no bond or hydrogen bond, going by distances", "shortest_distances_Å": {"its Ru to an inhibitor's N": 3.0}, "height_of_its_Ru_above_the_undisturbed_layer's_highest_heavy_atom_Å": -0.6, "bader_charge_of_the_bound_molecule_e": -0.06, "binding_energy_eV": {"r²SCAN+rVV10": -0.54, "rev-vdW-DF2": -0.37, "optB88-vdW": -0.53, "HSE06-D3(BJ)": -0.51, "spread": "0.17 eV (31%)"}, "vibrations": "estimated", "desorption": {"log10_prefactor_per_second_at_250_C": 15.4, "log10_rate_constant_per_second": {"r²SCAN+rVV10": [10.3, 11.3, 11.9], "rev-vdW-DF2": [12.3, 12.9, "at once"], "optB88-vdW": [10.4, 11.4, 12.0], "HSE06-D3(BJ)": [10.7, 11.6, 12.2], "spread": [2.0, 1.6, null]}}}, "fastest_reaction_by_r²SCAN+rVV10_at_250_C": {"equation": "[C₂HN₃]H* + RuO₄ → [C₂HN₃]ORuO₂(OH)*, where the inhibitor's group is in square brackets", "sort": "an attack at a C–H bond of the inhibitor's, whose carbon is bonded to N", "lengths_at_its_top_Å": {"C–H, parting": 1.18, "H–O, forming": 1.52, "C–O, forming": 1.68}, "reaction_energy_eV": {"r²SCAN+rVV10": -1.63, "rev-vdW-DF2": -1.28, "optB88-vdW": -1.36, "HSE06-D3(BJ)": -2.39, "spread": "1.11 eV (68%)"}, "vibrations": "calculated and estimated", "log10_prefactor_per_second_at_250_C": 11.7}, "other_reactions": [{"equation": "O–H* + RuO₄ → O–RuO₃(OH)*", "doubts": ["Some of these results are doubtful; see the notes after them."], "r²SCAN+rVV10": {"reaction_energy_eV": 1.22}, "notes_on_the_results": {"doubts": ["At 250 °C its product mostly falls back.", "Its saddle wasn't followed down to the reactants and the products.", "Other bonds changed too, or an inhibitor was pushed up, and the energies include that."]}}]}}, "precursor_on_a_layer_with_one_molecule_missing": {"Ru(0001)": {"cell": "1.57 nm², with 140 atoms in the slab and its layer, 2×2 k-points and a cutoff of 540 eV", "not_searched": ["No further reaction was searched, since in the learned potential the precursor reacts freely with the face itself."], "whole_molecule": {"held_by": "bonding of its O to the face's Ru", "shortest_distances_Å": {"its O to the face's Ru": 1.98}, "height_of_its_Ru_above_the_undisturbed_layer's_highest_heavy_atom_Å": 0.4, "bader_charge_of_the_bound_molecule_e": -1.46, "binding_energy_eV": {"r²SCAN+rVV10": -4.02, "rev-vdW-DF2": -3.44, "optB88-vdW": -3.64, "spread": "0.58 eV (14%)"}, "vibrations": "estimated", "desorption": {"log10_prefactor_per_second_at_250_C": 17.7, "log10_rate_constant_per_second": {"r²SCAN+rVV10": [-30.0, -20.9, -14.7], "rev-vdW-DF2": [-23.0, -15.2, -9.9], "optB88-vdW": [-25.4, -17.2, -11.6], "spread": [7.0, 5.7, 4.8]}}}}, "SiO₂": {"note": "These take the layer as given, though r²SCAN+rVV10 doesn't show it to stay at 150 or 250 or 350 °C.", "cell": "1.45 nm², with 121 atoms in the slab and its layer, 1×1 k-points and a cutoff of 540 eV", "whole_molecule": {"held_by": "no bond or hydrogen bond, going by distances", "shortest_distances_Å": {"its O to an inhibitor's H": 2.18}, "height_of_its_Ru_above_the_undisturbed_layer's_highest_heavy_atom_Å": -1.6, "bader_charge_of_the_bound_molecule_e": -0.05, "binding_energy_eV": {"r²SCAN+rVV10": -0.54, "rev-vdW-DF2": -0.4, "optB88-vdW": -0.57, "HSE06-D3(BJ)": -0.55, "spread": "0.17 eV (31%)"}, "vibrations": "estimated", "desorption": {"log10_prefactor_per_second_at_250_C": 15.4, "log10_rate_constant_per_second": {"r²SCAN+rVV10": [10.3, 11.3, 11.9], "rev-vdW-DF2": [12.0, 12.7, 13.1], "optB88-vdW": [9.9, 11.0, 11.7], "HSE06-D3(BJ)": [10.2, 11.2, 11.9], "spread": [2.1, 1.7, 1.4]}}}, "other_reactions": [{"equation": "O–H* + RuO₄ → O–RuO₃(OH)*", "r²SCAN+rVV10": {"reaction_energy_eV": 0.73}, "notes_on_the_results": {"doubts": ["At 250 °C its product mostly falls back."]}}]}}, "comparison": {"about": "These are calculated steps on ideal slabs, and no forecast of whether or where a film grows, even where the methods agree. A rule that we built on such steps called 22 of 50 published cases of selective deposition rightly (44%), where always saying “no selectivity” gets 25. What follows comes from the same states as the rates above. The precursor's uptake is how often an empty site gains it for at least a second. Where the bound molecule stays that long, every collision is assumed to count, less any that a calculated saddle before that state turns back. Otherwise it's the collisions times the chance of its likeliest reaction that leaves its central atom there. It has a range where a product can fall back or carry that atom off, or where the whole molecule, if it ignored its neighbours, would fill most sites but leaves within a second, as the further step that uses that state up takes a second or no time. Where r²SCAN+rVV10 has a by-product leave within that second, its calculated exit is the further step, and gives no range. By our own criterion the inhibitor stays where a lone molecule takes the layer's form within 100 s at 100 Pa, and then can't return to the gas within a second. A form that loses an H to a metal, or an acidic one to a bare metallic nitride's N or a metal's adsorbed O (whose hop to the metal is assumed), stays instead unless it's over 0.2 eV uphill in free energy, with that H adsorbed or gone as H₂ at 0.1 Pa, and always where we lack the H's energy. The layer is then taken to be complete, unless heat removes one of its molecules, or takes one over the top of a scission on a metal (other than a β hydrogen's), within a second, which may only thin it, and the precursor then has no rate. Nor has it where a form that wouldn't last crosses such a top, or loses one of two fragments other than H, sooner than it returns to the gas. Otherwise, where no form stays the surface is taken to be clean, though a few molecules may still break there, and where only another form does, whose layer wasn't calculated, the precursor has no rate. A layer is full by our own cut-off on what a further molecule gains, and a missing molecule's site is as it was before the inhibitor came. Further bonds, cross-links and reactions of a molecule's leftover ligands are left out, and only a few sorts of loss were searched. A form that has given off a by-product is assumed not to return, though on a hydroxylated oxide it might, by taking a neighbouring OH's proton.", "the_inhibitor's_fate": {"Ru(0001)": {"note": "These leave out its decomposition, which has no calculated rate.", "r²SCAN+rVV10": ["stays unless it decomposes", "stays unless it decomposes", "stays unless it decomposes"], "rev-vdW-DF2": ["stays unless it decomposes", "stays unless it decomposes", "stays unless it decomposes"], "optB88-vdW": ["stays unless it decomposes", "stays unless it decomposes", "stays unless it decomposes"]}, "SiO₂": {"r²SCAN+rVV10": ["reacts too slowly to stay", "reacts too slowly to stay", "reacts too slowly to stay"], "rev-vdW-DF2": ["reacts too slowly to stay", "reacts too slowly to stay", "reacts too slowly to stay"], "optB88-vdW": ["reacts too slowly to stay", "reacts too slowly to stay", "is thinned by heat"], "HSE06-D3(BJ)": ["reacts too slowly to stay", "reacts too slowly to stay", "reacts too slowly to stay"], "ωB97M-V": ["reacts too slowly to stay", "reacts too slowly to stay", "reacts too slowly to stay"]}}, "log10_of_the_precursor's_uptake_on_Ru(0001)_over_that_on_SiO₂": {"without the inhibitor": {"r²SCAN+rVV10": ["11.3 to 23.4", "10.0 to 22.0", "9.1 to 21.1"], "rev-vdW-DF2": ["12.2 to 24.7", "10.7 to 23.1", "9.6 to 21.9"], "optB88-vdW": ["10.1 to 22.2", "9.0 to 21.1", "8.2 to 20.3"], "spread": [2.5, 2.0, 1.6]}}, "at_250_C": {"the inhibitor": "By r²SCAN+rVV10, on Ru(0001) the inhibitor stays unless it decomposes, and on SiO₂ it reacts too slowly to stay. On Ru(0001) one more molecule would still lower the free energy, by about 0.5 eV, so a real layer may be denser, and may block better. On Ru(0001) no rate is given for the layer's loss by heat or H₂. On SiO₂ the inhibitor would react in about 10^2.8 s, so a longer dose or a slightly lower barrier would leave some of it. The film's own surface is like Ru(0001), so in this model further doses of the inhibitor would fare on the film as they do there.", "without the inhibitor": "By r²SCAN+rVV10, on Ru(0001) the precursor binds by 4.8 eV and stays, and is assumed to be taken up at every collision, which is an upper limit, as any barrier on its way in is left out. On SiO₂ the precursor is taken up by reacting (O–H* + RuO₄ → O–RuO₃(OH)*), at under 10^-10 s⁻¹, or at about 10^-6 s⁻¹ if that product, which can fall back, is used up at once. Its calculated uptake is at least tenfold faster on Ru(0001) by all 3 methods."}}, "run_times": {"about": "Measured hours of all the calculations that this pair draws on, most of which other records share. A card is a GPU.", "programs": ["dft", "dft", "PET-MAD-S 1.6.0", "simple-dftd3 1.7"], "r²SCAN+rVV10": {"core_hours": 939.0}, "rev-vdW-DF2": {"core_hours": 133.26}, "optB88-vdW": {"core_hours": 128.53}, "HSE06-D3(BJ)": {"core_hours": 45.16, "card_hours": 0.09}, "ωB97M-V": {"core_hours": 78.13, "card_hours": 0.17}, "searches, and other runs": {"core_hours": 388.55, "card_hours": 0.29}}}